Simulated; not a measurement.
{"step": "Mo((CH3)3CNH)((CH3)3CN)(NH3)* → Mo((CH3)3CN)(NH3)* + (CH3)3CNH*", "face": "β-Mo₂N(001)", "about": "Part of a network of reactions for the thermal atomic layer deposition of Mo2N on itself. The slab was cut from the crystal at rev-vdW-DF2's lattice (a = 4.244, c = 7.987 Å), and is 10.3 Å thick, with its lowest 67% of atoms held and Mo and N outermost. In rev-vdW-DF2 it had the lowest surface energy of 12 endings with the film's own formula, of 8 low-index faces that aren't polar, each in its smallest cell. In rev-vdW-DF2's tests of this slab with Cl, CO and an adatom, a finer k-mesh than the energies' moved an energy of adsorption by up to 0.03 eV (1.3%), a wider cell (where the site was the same) by 0.01 eV (0.4%), and more held layers by 0.01 eV (0.6%), where the percentages are of those energies' mean size. In rev-vdW-DF2 3.5% of the bulk crystal's phonon modes are imaginary, down to 125i cm⁻¹, so it may distort, though this slab didn't. By that functional's static energies this ending would take up more N wherever the film is stable, so a lone fragment here binds to a face that would probably be partly covered. Vibrations are taken on a rigid slab, so by the reduced mass the stretch of a bond to one of its N, other than H's, can be a quarter or more too low. The film is taken to be this form of the crystal, though it may grow in another, or be amorphous.", "method": "Plane-wave PAW DFT in our DFT code. rev-vdW-DF2 made the structures and vibrations, from starts that learned potentials proposed, and r²SCAN+rVV10, optB88-vdW and RPBE are single points on those structures. optB88-vdW is close kin to rev-vdW-DF2, so their agreement shows little, and RPBE has no dispersion, so it binds large fragments too weakly. A star marks what is adsorbed. Each fragment is alone in its cell on a clean face, where a film that grows is crowded and rough. Energies are electronic, with no zero-point energy unless they say so. The slab is Mo108N54, with its lowest 108 atoms held, in a cell of 1.62 nm² by 27.5 Å, with a dipole correction. Its k-mesh is 2×2 shifted for structures and 2×2 shifted for energies, which are extrapolated from a Gaussian smearing of 0.2 eV. Each energy had a search for lower electronic states. rev-vdW-DF2's also tested for a magnet, and the other methods have spin only where it found one. Wavenumbers are with the slab held still, so by the reduced mass the stretch of a bond to one of its atoms is too low, by up to about half where that atom is much the lighter. Reactants and products are each at their lowest found, and apart, from runs that aren't among those timed here. Atoms count as bonded within 1.22 times the sum of their covalent radii plus 0.1 Å, and hollows of different stacking aren't told apart.", "search": "The learned potential PET-MAD began 18 scans and 40 guesses with the bonds half made, and refined the lowest, which it also tried at 24 other places. Another learned potential climbed from 32 copies of the lowest tops. DFT tried 4 of the lowest paths, and a lower one may exist. Moves between sites and conformers are taken to be faster than the step. One calculator jumped between all these structures, which is the likely cause of any warning on its trajectory's energy.", "known_errors": ["Against 15 barriers of small molecules on Ru, Rh, Ir and NiAl, derived from measurements (three are those of functionals that match molecular beams, one of them RPBE), the mean absolute error was 0.41 eV (46% of the mean size) in rev-vdW-DF2, 0.50 (55%) in r²SCAN+rVV10, 0.35 (39%) in optB88-vdW and 0.16 (18%) in RPBE. On average rev-vdW-DF2 put the 7 from the gas 0.56 eV (77%) too low, the 5 splittings on the surface 0.29 eV (31%) too low and the 3 recombinations 0.28 eV (22%) too high. In rev-vdW-DF2, 29 differences between them of over 0.2 eV (0.87 on average) were 58% off, and 86% had the right sign. So rev-vdW-DF2 missed our pass mark (0.2 eV and 25%, with differences under 50% off and 85% right in sign). RPBE met it. Trends between faces are barely tested. No measured case had a halogen, a precursor or a large ligand, or was on Mo or a silicide.", "In all 26 whole reactions that were checked against tabulated enthalpies (of metal halides, carbonyls and RuO₄), all four methods put the way from the gaseous precursor to the film too far uphill, by a mean 1.6 to 1.9 eV a molecule (47% to 57% of the mean size). Their spread doesn't show this error, and how it's shared among the steps is unknown.", "A random 162 steps were searched again on PET-MAD alone, about three times as hard and from another seed. In rev-vdW-DF2 its top was over 0.1 eV lower (about 14% of a typical barrier) in 24, and that much higher in 11. Only 10 of the lower ones were converged saddles that lead to the products, and those were at most 0.5 eV lower.", "As a test of the program alone, VASP made r²SCAN+rVV10 single points on the same structures for 1099 steps of smaller fragments without spin. Its barriers differed from our DFT code's by a mean 0.004 eV (0.6% of their mean size), and by at most 0.03."], "outcome": "The top is a saddle that was converged on DFT's forces, with a negative curvature along its mode. DFT relaxations from its two sides gave the structures before and after it. Those could stop at 0.05 eV/Å, so either may be a shelf and no true minimum.", "top_above_the_reactants_eV": {"rev-vdW-DF2": 1.14, "r²SCAN+rVV10": 1.19, "optB88-vdW": 1.12, "RPBE": 1.14, "range": "0.07 eV, 6% of their mean size (0.07 eV without RPBE)"}, "reaction_energy_eV": {"rev-vdW-DF2": 0.66, "r²SCAN+rVV10": 0.65, "optB88-vdW": 0.74, "RPBE": 0.87, "range": "0.22 eV, 30% of their mean size (0.09 eV without RPBE)", "signs": "agree"}, "rates": {"about": "By transition-state theory, at kT/h over the highest in free energy of the top and the two sides, with no tunnelling, diffusion or count of equivalent paths. Where two fragments meet, a constant is per site, and is to be multiplied by both coverages. The adsorbate's atoms vibrate harmonically on a rigid slab, with imaginary modes and those under 50 cm⁻¹ raised to that, which understates the entropy of what is loosely bound.", "°C": [200, 300, 400], "forward": {"rev-vdW-DF2_zero_point_change_to_the_top_eV": -0.04, "rev-vdW-DF2_prefactor_over_the_top_at_300_°C_per_s": "9.5e+12", "log10_rate_constant_per_s": {"rev-vdW-DF2": [1.1, 3.2, 4.7], "r²SCAN+rVV10": [0.7, 2.9, 4.4], "optB88-vdW": [1.4, 3.4, 4.9], "RPBE": [1.2, 3.3, 4.7], "range": [0.7, 0.5, 0.5], "range_without_RPBE": [0.7, 0.5, 0.5]}}, "backward": {"rev-vdW-DF2_zero_point_change_to_the_top_eV": -0.03, "rev-vdW-DF2_prefactor_over_the_top_at_300_°C_per_s": "1.6e+13", "log10_rate_constant_per_s": {"rev-vdW-DF2": [8.4, 9.3, 9.9], "r²SCAN+rVV10": [7.8, 8.8, 9.5], "optB88-vdW": [9.4, 10.1, 10.6], "RPBE": [10.6, 11.1, 11.4], "range": [2.8, 2.3, 1.9], "range_without_RPBE": [1.6, 1.3, 1.1]}}}, "in_rev-vdW-DF2": {"apart": {"Mo((CH3)3CNH)((CH3)3CN)(NH3)*": "Mo to 4 Mo; N to 1 Mo (×2)", "Mo((CH3)3CN)(NH3)*": "Mo to 4 Mo; N to 2 Mo", "(CH3)3CNH*": "H to 1 Mo; N to 2 Mo"}, "along_the_path": {"before": {"eV_against_the_top_on_the_structures_mesh": -0.99, "parting_Mo1–N15_Å": 2.17, "bonded": "Mo to 4 Mo; N to 1 Mo (×2)"}, "top": {"eV_against_the_top_on_the_structures_mesh": 0.0, "parting_Mo1–N15_Å": 3.08, "bonded": "Mo to 4 Mo; N to 1 Mo (×2)"}, "after": {"eV_against_the_top_on_the_structures_mesh": -0.34, "parting_Mo1–N15_Å": 3.71, "bonded": "Mo to 5 Mo; N to 2 Mo; N to 1 Mo"}}, "at_the_top": {"bonds_to_the_slab_Å": {"Mo1–Mo(s)": [2.37, 2.77, 2.85, 3.28], "N15–Mo(s)": [2.15], "N30–Mo(s)": [2.04]}, "own_bonds_Å": {"C2–C6": 1.53, "C6–C7": 1.54, "C6–C11": 1.54, "C6–N15": 1.48, "C17–C21": 1.54, "C21–C22": 1.54, "C21–C26": 1.54, "Mo1–N30": 1.9, "C21–N30": 1.47, "Mo1–N31": 2.29}, "bader_charge_e": -0.52, "bader_charges_e": {"Mo1": 0.78, "C2": 0.0, "C6": 0.37, "C7": 0.02, "C11": 0.02, "N15": -1.12, "C17": 0.02, "C21": 0.36, "C22": 0.02, "C26": 0.02, "N30": -1.12, "N31": -1.08}, "work_function_eV": {"clean": 4.16, "with_it": 3.03}, "d_band_centre_of_the_bonded_atoms_when_clean_eV": -0.31, "largest_move_of_a_slab_atom_Å": 0.18, "wavenumbers_cm-1": "164i 47 54 62 70 81 92 105 115 124 140 153 173 180 200 208 220 234 236 267 281 284 314 316 333 342 356 386 387 445 458 487 494 533 535 588 623 642 752 772 864 883 884 890 905 921 933 956 976 990 1002 1007 1142 1152 1168 1181 1185 1185 1192 1294 1309 1327 1328 1337 1353 1357 1394 1401 1404 1411 1418 1424 1426 1436 1438 1439 1445 1458 1557 1587 2791 2826 2867 2902 2928 2929 2955 2962 2968 2972 2992 2992 2997 3000 3002 3003 3015 3044 3245 3334 3350 3412", "structure_Å": "Mo1 0.00 0.00 1.61; C2 0.89 -3.85 2.66; H3 1.34 -4.32 3.54; H4 1.43 -2.93 2.42; H5 1.04 -4.59 1.83; C6 -0.61 -3.60 2.86; C7 -1.31 -4.96 3.02; H8 -1.12 -5.61 2.15; H9 -0.96 -5.49 3.92; H10 -2.41 -4.83 3.09; C11 -0.84 -2.80 4.15; H12 -0.39 -3.29 5.03; H13 -0.43 -1.78 4.06; H14 -1.92 -2.69 4.34; N15 -1.18 -2.85 1.73; H16 -2.09 -2.48 2.02; C17 -2.12 3.43 2.90; H18 -1.97 4.15 2.07; H19 -2.33 4.01 3.81; H20 -2.98 2.79 2.66; C21 -0.84 2.59 3.08; C22 -1.04 1.66 4.29; H23 -0.13 1.07 4.49; H24 -1.87 0.96 4.10; H25 -1.27 2.24 5.20; C26 0.35 3.52 3.32; H27 0.48 4.20 2.46; H28 0.19 4.14 4.22; H29 1.28 2.95 3.44; N30 -0.57 1.80 1.87; N31 1.68 -0.42 3.10; H32 2.42 -0.91 2.58; H33 2.10 0.50 3.33; H34 1.52 -0.92 3.98; Mo(s) -2.66 0.14 -0.31; Mo(s) 1.46 0.18 -0.24; Mo(s) -0.64 2.15 -0.14; Mo(s) -0.65 -2.01 -0.18"}}, "notes": ["Whatever has over nine atoms other than H is in a wider cell than the rest. Each energy is taken against its own cell's clean slab."], "doubts": ["Some of these results are doubtful; see the notes after them."], "notes_on_the_results": {"doubts": ["Mo((CH3)3CNH)((CH3)3CN)(NH3)* had the program's warning on its electronic state: density in vacuum.", "The top had the program's warning on its electronic state: density in vacuum."]}, "run_times": ["a search for a fragment's poses with the learned potential PET-MAD (196 atoms): 1,962 s on 16 vCPUs (AMD EPYC).", "a search for a step's saddles with the learned potential PET-MAD (196 atoms): 3,918 s on 16 vCPUs (Intel Xeon).", "rev-vdW-DF2 search for a saddle and its ends in our DFT code, with the learned potential PET-MAD choosing the steps, 2 runs (196 atoms): 3,618 to 7,609 s each on 16 vCPUs (AMD EPYC, Intel Xeon).", "rev-vdW-DF2 relaxation of a slab in our DFT code (162 atoms): 446 s on 16 vCPUs (Intel Xeon).", "rev-vdW-DF2 single point on a slab in our DFT code, with a search for lower electronic states, 3 runs (162 to 196 atoms): 73 to 864 s each on 16 vCPUs (AMD EPYC, Intel Xeon).", "r²SCAN+rVV10 single point on a slab in our DFT code, with a search for lower electronic states, 2 runs (162 to 196 atoms): 229 to 450 s each on 16 vCPUs (AMD EPYC).", "optB88-vdW single point on a slab in our DFT code, with a search for lower electronic states, 2 runs (162 to 196 atoms): 88 to 142 s each on 16 vCPUs (Intel Xeon).", "RPBE single point on a slab in our DFT code, with a search for lower electronic states, 2 runs (162 to 196 atoms): 68 to 176 s each on 16 vCPUs (AMD EPYC, Intel Xeon).", "searches for saddles and their ends with a learned potential, and not DFT (196 atoms): 26 s on one shared H100.", "rev-vdW-DF2 force constants of an adsorbate by finite differences in our DFT code, 6 runs (196 atoms): 1,531 to 2,291 s each on 16 vCPUs (AMD EPYC, Intel Xeon)."]}